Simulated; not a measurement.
{"formula": "CePtBi", "space_group": "F-43m", "property": "magnetic ground state among collinear orders", "method": {"name": "r²SCAN+rVV10", "program": "dft", "known_error": "On compounds of Ce, Yb and the actinides in our tests, it told rightly whether a magnet has a net moment or is an antiferromagnet in 29 of 41, and gave moments to 30 of 43 that have no magnetic order."}, "notes": ["The moments are spins alone, and a site's is that within a sphere whose radius is about 0.4 of its atom's shortest bond.", "The values with spin–orbit coupling rest on a further run, with no atom moved and the spins started along c. All the others leave it out.", "r²SCAN leaves the 4f electron of trivalent Ce at the Fermi level, which can make an insulator a metal. A partly filled 4f shell has several states in r²SCAN, and a calculation can end in one that is up to 0.1 eV per atom above the lowest.", "The ground state's two gaps alone don't show whether spin–orbit coupling has inverted the bands.", "The moment on Ce is the spin alone, without the orbital moment, which opposes the spin and is usually larger."], "caution": "Some of these results are doubtful; see the notes after them.", "structure": {"cell": {"a": 6.831}, "sites": [["Ce", "4a", 0, 0, 0], ["Pt", "4c", 0.25, 0.25, 0.25], ["Bi", "4b", 0.5, 0.5, 0.5]], "relaxed_in": "r²SCAN+rVV10", "starting_structure": "a calculated one from the Materials Project"}, "values": {"magnetic_order": "antiferromagnetic", "kind_of_order_is_decided_in_this_method": true, "net_moment_μB_per_formula_unit": 0.0, "site_moments_μB": {"Ce": [0.92, -0.92]}, "with_spin_orbit": {"sizes_of_spin_moments_μB": {"Ce": 0.9}}, "without_it_on_the_same_k_points": {"sizes_of_spin_moments_μB": {"Ce": 0.92}}, "list_of_orders": [{"order": "the ground state's order (spins opposed in 2/3 of the Ce–Ce pairs at 4.83 Å and none at 6.83 Å)", "energy_meV_per_magnetic_atom": -1.5}, {"order": "spins opposed in 2/3 of the Ce–Ce pairs at 4.83 Å and 1/3 at 6.83 Å", "energy_meV_per_magnetic_atom": -1.5}, {"order": "spins opposed in half of the Ce–Ce pairs at 4.83 Å and all at 6.83 Å", "energy_meV_per_magnetic_atom": -1.4}, {"order": "parallel spins", "energy_meV_per_magnetic_atom": 0}]}, "measured": ["The measured magnetic order is antiferromagnetic, type I, k = (1, 0, 0), at low temperature (quoted by Müller et al., arXiv:1406.6663, 2014).", "A real order can be non-collinear, or repeat over a longer distance than any of the few arrangements that are calculated."], "ground_state": {"method": "r²SCAN+rVV10", "program": "dft", "energy_above_hull_meV_per_atom": 0}, "notes_on_the_results": {"notes": ["By their coarse meshes of k-points, the list's energies can be several meV off.", "Spins are opposed in 2/3 of the Ce–Ce pairs at 4.83 Å and in none at 6.83 Å. The spins form alternating (100) layers, 3.4 Å apart.", "This is the lowest state found from five collinear starts. The list's distances and energies, per Ce, are from rougher runs with fewer k-points, on the structure relaxed from parallel spins. With the full k-points, and relaxed only where that promised a gain, this state lies 1.4 meV per Ce below parallel spins. Relaxing this order promised next to no gain, so its structure is the one to which the parallel start relaxed. The list leaves out the state without moments, which lies at +321.", "In our tests on intermetallic compounds and pnictides of trivalent Ce, HSE06 closed so narrow a gap in about half, and widened it in most others. So the gap in r²SCAN+rVV10 can be too wide as well as too narrow, and the crystal may be a metal."]}}